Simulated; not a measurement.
{"formula": "C7H13BCl3NTi", "space_group": "P2_1", "property": "orbital make-up of the electronic states", "method": {"name": "r²SCAN+rVV10, with Löwdin's projections of the states", "program": "our DFT code", "known_error": "In our tests on 61 crystals, our DFT code and VASP agreed within 0.05 eV on a centre and 1 point on a share nine times in ten, but another choice of orbitals often changes a share by 10 to 60% of itself, and typically moves a centre by 0.1 eV, or by 0.3 for an early metal's d and 0.7 for a metal's p."}, "notes": ["Our DFT code projects the states on free atoms' orbitals, made orthogonal by Löwdin's method, and our own script averages over energy, so counts and shares are approximate.", "A shell's centre is the mean energy of the middle 80% of its filled states, over all its element's atoms, and its marks are the means around their 10% and 90% points. Its count includes its share of the bonds, so a formally empty shell has one too.", "What a shell has below the lowest energy that is counted, as in the 2s bands of N, O and F, is left out, so its count can be short.", "Energies are from the valence-band top, and states are counted down to −12 eV. A shell may have gaps between its marks, so its centre is a mean and needn't be a level. Weight in a distant band can pull a mark far out, and the centre too.", "The shares of the highest filled and the lowest empty state are means over any states that are degenerate with them. Those within 0.3 eV can differ, since a flatter band nearby can outweigh that state.", "The rest of the states lies in shells that aren't named, such as most elements' outer s, or in no orbital, as between the atoms. Most metals' empty p shells aren't projected on, so their neighbours' counts and shares take in part of that weight.", "The remaining notes are on the crystal's structure and ground state.", "In a crystal of molecules, the gap in r²SCAN+rVV10 was typically 35 to 45% narrower than by G₀W₀ in our tests."], "caution": "The crystal's structure or ground state is in some doubt; see the notes after the results.", "values": {"filled_shells": {"N 2p": {"electrons_per_atom": 3.4, "centre_eV": -5.62, "lower_mark_eV": -9.4, "upper_mark_eV": -1.4}, "H 1s": {"electrons_per_atom": 0.7, "centre_eV": -5.03, "lower_mark_eV": -9.7, "upper_mark_eV": -2.7}, "Ti 3d": {"electrons_per_atom": 2.3, "centre_eV": -2.69, "lower_mark_eV": -4.5, "upper_mark_eV": -0.2}, "B 2p": {"electrons_per_atom": 1.7, "centre_eV": -3.78, "lower_mark_eV": -9.1, "upper_mark_eV": -0.3}, "C 2p": {"electrons_per_atom": 3.1, "centre_eV": -4.69, "lower_mark_eV": -8.0, "upper_mark_eV": -1.9}, "Cl 3p": {"electrons_per_atom": 5.4, "centre_eV": -2.84, "lower_mark_eV": -3.9, "upper_mark_eV": -2.0}}, "shares_within_0.3_eV_of_the_valence_band_top_percent": {"C 2p": 43, "Ti 3d": 19, "Cl 3p": 14, "B 2p": 14, "H 1s": 5, "N 2p": 4, "the rest": 2}, "shares_within_0.3_eV_of_the_conduction_band_bottom_percent": {"Ti 3d": 75, "Cl 3p": 15, "C 2p": 4, "N 2p": 1, "H 1s": 1, "the rest": 3}, "shares_of_the_highest_filled_state_percent": {"C 2p": 42, "Ti 3d": 19, "Cl 3p": 16, "B 2p": 12, "H 1s": 5, "N 2p": 3, "the rest": 2}, "shares_of_the_lowest_empty_state_percent": {"Ti 3d": 75, "Cl 3p": 15, "C 2p": 4, "N 2p": 3, "H 1s": 1, "the rest": 3}}, "structure": {"cell": {"a": 6.549, "b": 12.333, "c": 7.514, "beta": 105.86}, "sites": [["N", "2a", 0.2106, 0.0025, 0.4648], ["H", "2a", -0.0047, -0.0009, 0.1996], ["H", "2a", 0.0762, 0.1304, 0.2877], ["H", "2a", 0.1334, 0.8357, 0.3829], ["H", "2a", 0.2542, 0.0467, 0.2098], ["H", "2a", 0.2847, 0.2304, 0.5421], ["H", "2a", 0.2711, 0.6945, 0.6633], ["H", "2a", 0.3335, 0.4455, 0], ["H", "2a", 0.3531, 0.7484, 0.8906], ["H", "2a", 0.4206, 0.2136, 0.7774], ["H", "2a", 0.4627, 0.2353, 0.2411], ["H", "2a", 0.4468, 0.6911, 0.3933], ["H", "2a", 0.4284, 0.9173, 0.0549], ["H", "2a", 0.5005, 0.0532, 0.0258], ["Ti", "2a", 0.015, 0.968, 0.6674], ["B", "2a", 0.3436, 0.0575, 0.6298], ["C", "2a", 0.1282, 0.0472, 0.2795], ["C", "2a", 0.2076, 0.8906, 0.4942], ["C", "2a", 0.3264, 0.8665, 0.6753], ["C", "2a", 0.4013, 0.1802, 0.6391], ["C", "2a", 0.3721, 0.7549, 0.7512], ["C", "2a", 0.3921, 0.9656, 0.7712], ["C", "2a", 0.4992, 0.4707, 0.0269], ["Cl", "2a", 0.0073, 0.6278, 0.1933], ["Cl", "2a", 0.0421, 0.343, 0.1362], ["Cl", "2a", 0.2796, 0.4663, 0.5698]], "relaxed_in": "r²SCAN+rVV10", "starting_structure": "a measured one from the Crystallography Open Database"}, "ground_state": {"method": "r²SCAN+rVV10", "program": "our DFT code", "energy_above_hull_meV_per_atom": 126, "magnetic_order": "none"}, "notes_on_the_results": {"notes": ["The remaining notes are on the crystal's structure and ground state.", "The crystal's relaxation moved far from the starting structure.", "Its volume ends 6% smaller than in the measured structure from which it began. The calculation leaves out thermal and zero-point expansion."]}, "run_times": {"this_property": ["Our DFT code, r²SCAN+rVV10 single point with density of states (52 atoms, 48 k-points, 360-point k-mesh for the density of states): 2.9 min on 16 vCPUs (AMD EPYC)."]}}